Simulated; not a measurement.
{"formula": "NbAu4Zn", "space_group": "P4/mmm", "property": "relaxed structure and formation energy", "method": {"name": "r²SCAN", "program": "our DFT code", "known_error": "On alloys and other crystals with few anions or none in our tests, it missed measured formation enthalpies by 0.05 eV per atom and volumes by 1.5% on average. Its competing phases and elements may have used any of our builds. Put on one zero, their energies agreed within 0.13 meV per atom in nine of ten, but about one magnetic run in fifty ended in another state."}, "notes": ["A learned potential took the relaxation's first steps, and DFT finished it. No distortion of lower symmetry was looked for, except any that an order of spins or orbitals brings, so the crystal may be unstable against one.", "The values with spin–orbit coupling rest on a further run, with no atom moved. All the others leave it out. In our tests on six compounds, our DFT code and VASP differed by 0.01 eV per atom on average in the coupling's effect on the formation energy.", "The hull is built from a list of measured and predicted phases of these elements, in the same method. Most of those were relaxed by a learned potential and then loosely by DFT, which in a few left the potential's cell as it was.", "In our tests the cohesive energies of 22 transition metals missed by 0.4 eV per atom on average, and a compound carries its elements' errors in proportion.", "The states at the Fermi level are averaged over about 0.1 eV.", "A label such as Au1 counts that element's sites, in the structure's order.", "The formation energy is relative to bcc Nb, fcc Au and hcp Zn.", "Our list of phases has no other structure of this formula, so none was compared."], "values": {"formation_energy_eV_per_atom": -0.164, "energy_above_hull_meV_per_atom": 9, "cohesive_energy_eV_per_atom": 3.76, "band_gap_eV": 0.0, "states_at_fermi_level_per_eV_per_atom": 0.47, "unenhanced_sommerfeld_coefficient_mJ_per_K2_per_mol_of_atoms": 1.1, "density_g_per_cm3": 15.52, "volume_Å3_per_atom": 16.87, "magnetic_order": "none", "formation_energy_with_spin_orbit_eV_per_atom": -0.179, "band_gap_with_spin_orbit_eV": 0.0, "states_at_fermi_level_with_spin_orbit_per_eV_per_atom": 0.46, "dimensions_of_bonding": 3, "is_polar": false, "nearest_neighbours_Å": {"Au–Zn": 2.71, "Nb–Au": 2.86}, "neighbours": {"Nb": "8 Au at 2.86 Å and 4 Nb at 2.96 Å [cuboctahedron]", "Au1": "4 Zn at 2.71 Å and 8 Au (4 at 2.96 and 4 at 2.98 Å) [cuboctahedron]", "Au2": "4 Nb at 2.86 Å and 8 Au (4 at 2.96 and 4 at 2.98 Å) [cuboctahedron]", "Zn": "8 Au at 2.71 Å and 4 Zn at 2.96 Å [cuboctahedron]"}, "lowest_mixture_of_other_formulas": [{"formula": "NbAu2", "space_group": "P6/mmm", "share_of_atoms": 0.5, "formation_energy_eV_per_atom": -0.168, "structure_is_from": "the Materials Project"}, {"formula": "Au5Zn3", "space_group": "Ibam", "share_of_atoms": 0.333, "formation_energy_eV_per_atom": -0.192, "structure_is_from": "the Materials Project"}, {"formula": "Au3Zn", "space_group": "Cmce", "share_of_atoms": 0.167, "formation_energy_eV_per_atom": -0.149, "structure_is_from": "the Materials Project"}], "energy_above_that_mixture_meV_per_atom": 9}, "structure": {"cell": {"a": 2.955, "c": 11.591}, "sites": [["Nb", "1a", 0, 0, 0], ["Au", "2g", 0, 0, 0.3516], ["Au", "2h", 0.5, 0.5, 0.1689], ["Zn", "1d", 0.5, 0.5, 0.5]], "relaxed_in": "r²SCAN", "before_relaxation": {"source": "a calculated one from the Alexandria database", "space_group": "P4/mmm", "cell": {"a": 3.002, "c": 11.588}, "sites": [["Nb", "1a", 0, 0, 0], ["Au", "2g", 0, 0, 0.3497], ["Au", "2h", 0.5, 0.5, 0.1678], ["Zn", "1d", 0.5, 0.5, 0.5]]}}, "notes_on_the_results": {"notes": ["No lower state came from starting with parallel or opposed spins."]}, "run_times": {"relaxation_and_ground_state": ["The learned potential PET-MAD, first guess at the structure, which DFT may not use (6 atoms): 18 s on 4 vCPUs (AMD EPYC).", "Our DFT code, r²SCAN single point, 10 runs: from 6 s (6 atoms, 98 k-points, spin-polarised) to 21 s (12 atoms, 144 k-points, spin-polarised, light settings) on 4 vCPUs (AMD EPYC), summing to 1.9 min.", "Our DFT code, r²SCAN relaxation (6 atoms, 392 k-points, 8 steps): 18 s on 4 vCPUs (AMD EPYC).", "Our DFT code, r²SCAN relaxation (6 atoms, 864 k-points, 5 steps): 12 s on 16 vCPUs (AMD EPYC).", "Our DFT code, r²SCAN single point with band energies (6 atoms, 484 k-points, bands at 207 k-points): 15 s on 4 vCPUs (AMD EPYC).", "Our DFT code, r²SCAN single point with density of states (6 atoms, 200 k-points, 1,600-point k-mesh for the density of states): 12 s on 4 vCPUs (AMD EPYC).", "Our DFT code, r²SCAN+SOC single point with density of states (6 atoms, 200 k-points, 1,600-point k-mesh for the density of states): 16 s on 16 vCPUs (AMD EPYC).", "Together these used 19 vCPU-minutes."]}}